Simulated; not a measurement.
{"formula": "AgF", "space_group": "Fm-3m", "property": "an error bar on a formation energy", "method": {"name": "BEEF-vdW's ensemble, starting from the crystal as relaxed in r²SCAN", "program": "VASP 6.6.1", "settings": {"compare": "elements"}, "run_in": "BEEF-vdW", "as_run": ["Energies in BEEF-vdW, by VASP. Each spread is one standard deviation over its ensemble of functionals, with the structures and densities held.", "The crystal was relaxed again in BEEF-vdW, without spin, as its ground state had no moments, and its volume grew by 11.5%."], "by_quantity": ["formation energy: BEEF-vdW, with its ensemble's spread"], "in_general": "The crystal, its elements and competing phases are relaxed in BEEF-vdW, a trained functional with an ensemble of variants (Wellendorff et al., 2012). Of our 124 nonmagnetic compounds, 65% had a measured enthalpy within one spread. BEEF-vdW's formation enthalpies were 0.18 eV per atom too shallow for insulators, 0.12 for carbides, nitrides and borides, and about right for intermetallics. The spread misses errors that all variants share, as in NiO. VASP gives the energies, their parts, forces and stresses, and ASE makes the ensemble's members from the parts. Our own scripts step the structures to their minima, take differences between phases, and work out the members' spread and shares."}, "notes": ["Energies in BEEF-vdW, by VASP. Each spread is one standard deviation over its ensemble of functionals, with the structures and densities held.", "It wasn't set against any competing phase."], "caution": "Some of these results are doubtful; see the notes after them.", "structure": {"cell": {"a": 4.921}, "sites": [["Ag", "4a", 0, 0, 0], ["F", "4b", 0.5, 0.5, 0.5]], "relaxed_in": "r²SCAN", "starting_structure": "a measured one from the Crystallography Open Database"}, "values": {"formation_energy_in_BEEF-vdW_in_eV_per_atom": "-1.101 (relaxed again to a volume 11% larger than its ground state's)", "spread_of_the_formation_energy_over_BEEF-vdW's_ensemble_in_eV_per_atom": "0.244 (relaxed again to a volume 11% larger than its ground state's)"}, "notes_on_the_results": {"notes": ["The crystal was relaxed again in BEEF-vdW, without spin, as its ground state had no moments, and its volume grew by 11.5%.", "Formation energy: −1.101 eV per atom, with a spread of 0.244, from fcc Ag (space group Fm-3m) and F₂ molecules.", "In BEEF-vdW the crystal relaxed again to a volume 11% larger than its ground state's. So a difference from a value for the ground state's structure may be partly the structure's."], "on_the_method": {"uncertainty_of_the_calculation": {"formation energy": "0.24 eV per atom"}}}, "run_times": {"this_calculation": ["VASP, BEEF-vdW single point, 2 runs (2 atoms): 21 s (12×12×12 k-mesh) and 23 s (6×6×6 k-mesh, light settings) on 16 vCPUs (AMD EPYC).", "The learned potential PET-OMat, finite-difference Hessian to precondition DFT's relaxation, 3 runs (2 atoms): 8 to 13 s each on 4 vCPUs (AMD EPYC), summing to 30 s.", "VASP, BEEF-vdW relaxation, 3 runs (2 atoms): from 31 s (7×7×7 k-mesh, 3 steps) to 58 s (12×12×12 k-mesh, 5 steps) on 16 vCPUs (AMD EPYC), summing to 2.2 min.", "VASP, BEEF-vdW single point with its error ensemble, 3 runs: from 15 s (2 atoms, 8×8×8 k-mesh) to 3.0 min (2 atoms, 1 k-point) on 16 vCPUs (Intel Xeon), summing to 3.5 min.", "Together these used 1.7 vCPU-hours."]}}